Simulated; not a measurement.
{"formula": "Fe3V(PO4)6", "space_group": "R3", "property": "plasma frequency and Fermi velocity", "method": {"name": "r²SCAN+U (U = 2.5 eV on Fe and 1 eV on V)", "program": "The DFT code and BoltzTraP2 26.3.1", "known_error": "In our tests on 28 metals, its plasma frequencies missed the measured ones by 13% in the median and were mostly too high, most of all in the magnets Fe and FeSn, at 1.7 and 2.6 times the measured."}, "notes": ["BoltzTraP2 interpolated the bands from 690 irreducible k-points. The sums over the Fermi surface are at 300 K, without spin–orbit coupling. The plasma frequency is Drude's, unscreened. All electrons are taken to have one mean free path λ, which isn't calculated. Correlations that make electrons heavier are left out.", "These figures depend on the U, and this method can leave a real Mott insulator metallic.", "These are the figures of the magnetic order that is given, and can change much with that order.", "The remaining notes are on the crystal's structure and ground state.", "r²SCAN+U can choose the wrong magnetic order, or give one to a crystal that really has none."], "caution": "The crystal's structure or ground state is in some doubt; see the notes after the results.", "values": {"plasma_frequency_eV": 0.61, "rms_fermi_velocity_1e5_m_per_s": 0.8, "resistivity_times_mean_free_path_1e-16_ohm_m2": 117, "lowest_plasma_frequency_eV": 0.35, "highest_plasma_frequency_eV": 0.93, "resistivity_times_mean_free_path_along_best_axis_1e-16_ohm_m2": 54.0, "resistivity_times_mean_free_path_along_worst_axis_1e-16_ohm_m2": 284, "spin_polarisation_of_current_percent": -100}, "structure": {"cell": {"a": 8.401, "c": 21.751}, "sites": [["Fe", "3a", 0, 0, 0], ["Fe", "3a", 0, 0, 0.2216], ["Fe", "3a", 0, 0, 0.5075], ["V", "3a", 0, 0, 0.7232], ["P", "9b", 0.0469, 0.6688, 0.7794], ["P", "9b", 0.0568, 0.3849, 0.2794], ["O", "9b", 0.0035, 0.8125, 0.0541], ["O", "9b", -0.0139, 0.814, 0.771], ["O", "9b", 0.0711, 0.2152, 0.5589], ["O", "9b", 0.0974, 0.23, 0.2697], ["O", "9b", 0.1274, 0.4831, 0.6166], ["O", "9b", 0.1875, 0.7357, 0.1225], ["O", "9b", 0.1516, 0.488, 0.339], ["O", "9b", 0.1828, 0.7331, 0.8326]], "relaxed_in": "r²SCAN+U (U = 2.5 eV on Fe and 1 eV on V)", "starting_structure": "a calculated one from the Alexandria database"}, "ground_state": {"method": "r²SCAN+U", "program": "dft", "energy_above_hull_meV_per_atom": 130, "magnetic_order": "ferrimagnetic"}, "notes_on_the_results": {"notes": ["The plasma frequency is 0.35 eV in the ab plane and 0.93 along c, with a root mean square of 0.61.", "The resistivity times λ is 284 × 10⁻¹⁶ Ω m² in the ab plane and 54.0 along c, with a harmonic mean of 117.", "The mean plasma frequency is 0.02 eV for the majority spin and 0.61 eV for the minority spin, which add in squares. In these sums the two spins have 0.00 and 0.29 states per eV and atom. With one relaxation time, the current's spin polarisation is 100%, in favour of the minority spin.", "The remaining notes are on the crystal's structure and ground state.", "The Fe ions lie on a symmetry axis and, by a rough count from the net moment, may have their d level partly filled. Uniform strains that split it led to no clearly lower state, but no run started from a Jahn–Teller distortion that alternates from ion to ion. So r²SCAN+U could have missed a gap that needs such a distortion, or an order of the orbitals or charges.", "The ground state's Fermi level lies about 0.5 eV below a gap of about 1.4 eV, with 4 holes between them for every 34 atoms.", "The crystal comes out as a metal with its U, which suits insulators: a U favours moments, and an order of charges or orbitals that would open a gap can be missed."]}, "run_times": {"this_property": ["r²SCAN+U single point with band energies, 8 runs (34 atoms, 6×6×6 k-mesh, spin-polarised): from 79 s (bands at 40 k-points) to 4.5 min (bands at 320 k-points) on 16 vCPUs (AMD EPYC), summing to 26 min.", "BoltzTraP2, band interpolation and Boltzmann transport, 4 runs (34 atoms, 16 bands): from 4 s (40 irreducible k-points) to 7 s (690 irreducible k-points) on 4 vCPUs (AMD EPYC), summing to 19 s.", "Together these used 7.0 vCPU-hours."]}}